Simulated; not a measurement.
{"formula": "Ba2PdPH", "space_group": "P2_1/m", "property": "effective masses", "method": {"name": "r²SCAN+rVV10 without spin–orbit coupling or phonons, as the bare bands' conductivity masses, averaged over each edge's carriers at 300 K", "program": "The DFT code and BoltzTraP2 26.3.1"}, "notes": ["A carrier's mass is the harmonic mean over directions.", "The distance to the next band is the least at one k-point, among the states within 0.1 eV of the edge.", "Coordinates of k are in the reciprocal axes of the conventional cell."], "caution": "Some of these results are doubtful; see the notes after them.", "structure": {"cell": {"a": 6.776, "b": 4.454, "c": 8.716, "beta": 108.14}, "sites": [["Ba", "2e", 0.223, 0.25, 0.4169], ["Ba", "2e", 0.2485, 0.25, 0.9519], ["Pd", "2e", 0.5594, 0.25, 0.7611], ["P", "2e", 0.6444, 0.25, 0.291], ["H", "2e", 0.8305, 0.25, 0.8381]], "relaxed_in": "r²SCAN+rVV10", "starting_structure": "a calculated one from the Alexandria database"}, "values": {"electron_mass_mₑ": 0.68, "electron_masses_by_direction_mₑ": {"at 10° from c": 0.52, "along b": 0.77, "at 10° from the normal to the bc plane": 0.85}, "electron_density_of_states_mass_mₑ": 1.1, "effective_density_of_conduction_states_at_300_K_per_cm3": 2.8e+19, "conduction_bottom_at": "near k = (0.21, 0, −0.51)", "distance_to_the_next_conduction_band_eV": 0.26, "hole_mass_mₑ": 0.41, "hole_masses_by_direction_mₑ": {"along b": 0.16, "along c": 1.0, "normal to the bc plane": 3.6}, "hole_density_of_states_mass_mₑ": 0.8, "effective_density_of_valence_states_at_300_K_per_cm3": 1.8e+19, "valence_top_at": "Γ", "distance_to_the_next_valence_band_eV": 0.4}, "ground_state": {"method": "r²SCAN+rVV10", "program": "dft", "energy_above_hull_meV_per_atom": 33, "magnetic_order": "none"}, "notes_on_the_results": {"notes": ["The gap of these bands, 0.35 eV, is well under HSE06's with spin–orbit coupling, 0.74, so a light band's mass is probably too light.", "The remaining notes are on the crystal's structure and ground state.", "In r²SCAN+rVV10, a gap as narrow as this crystal's is often half the real one, or less."], "on_the_method": {"known_error": "These bands' gap is far from HSE06's, which our tests don't cover, and a light band's mass can then be off by a factor of two or more."}}, "run_times": {"this_property": ["r²SCAN+rVV10 single point with band energies, 6 runs (10 atoms, 96 k-points): from 11 s to 30 s (both of those: bands at 320 k-points) on 16 vCPUs (Intel Xeon), summing to 1.7 min.", "BoltzTraP2, band interpolation and Boltzmann transport (10 atoms, 4 bands, 680 irreducible k-points): 25 s on 4 vCPUs (AMD EPYC).", "Together these used 29 vCPU-minutes."]}}